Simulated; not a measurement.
{"formula": "Co4Ni7Pt", "space_group": "P-1", "property": "plasma frequency and Fermi velocity", "method": {"name": "r²SCAN", "program": "The DFT code and BoltzTraP2 26.3.1", "known_error": "In our tests on 28 metals, its plasma frequencies missed the measured ones by 13% in the median and were mostly too high, most of all in the magnets Fe and FeSn, at 1.7 and 2.6 times the measured."}, "notes": ["BoltzTraP2 interpolated the bands from 6752 irreducible k-points. The sums over the Fermi surface are at 300 K, without spin–orbit coupling. The plasma frequency is Drude's, unscreened. All electrons are taken to have one mean free path λ, which isn't calculated. Correlations that make electrons heavier are left out.", "These are the figures of the magnetic order that is given, and can change much with that order.", "The remaining notes are on the crystal's structure and ground state.", "r²SCAN puts the magnetic metals Cr, Fe and Co too low in energy beside many of their compounds, so one that has been made can seem unstable, most of all where that element is among its competing phases.", "r²SCAN can give a metal moments that are too large, or that the real one lacks, and can choose the wrong order."], "values": {"plasma_frequency_eV": 5.6, "rms_fermi_velocity_1e5_m_per_s": 4.0, "resistivity_times_mean_free_path_1e-16_ohm_m2": 8.61, "lowest_plasma_frequency_eV": 5.41, "highest_plasma_frequency_eV": 5.85, "resistivity_times_mean_free_path_along_best_axis_1e-16_ohm_m2": 7.43, "resistivity_times_mean_free_path_along_worst_axis_1e-16_ohm_m2": 10.1, "spin_polarisation_of_current_percent": 59}, "structure": {"cell": {"a": 4.284, "b": 5.062, "c": 6.554, "alpha": 78.9, "beta": 72.56, "gamma": 89.89}, "sites": [["Co", "2i", 0.0028, 0.6683, 0.3423], ["Co", "2i", 0.5002, 0.0841, 0.6624], ["Ni", "1a", 0, 0, 0], ["Ni", "2i", 0.0003, 0.8396, 0.6622], ["Ni", "2i", 0.4963, 0.4145, 0.3391], ["Ni", "2i", 0.4982, 0.76, 1], ["Pt", "1c", 0, 0.5, 0]], "relaxed_in": "r²SCAN", "starting_structure": "a calculated one from the Alexandria database"}, "ground_state": {"method": "r²SCAN", "program": "dft", "energy_above_hull_meV_per_atom": 23, "magnetic_order": "ferromagnetic"}, "notes_on_the_results": {"notes": ["The plasma frequency is 5.85 eV at 4° from b, 5.52 at 23° from a and 5.41 at 15° from [10−1], with a root mean square of 5.60.", "The resistivity times λ is 7.43 × 10⁻¹⁶ Ω m² at 13° from b, 8.72 at 6° from a and 10.1 at 12° from the normal to the ab plane, with a harmonic mean of 8.61.", "The mean plasma frequency is 4.99 eV for the majority spin and 2.54 eV for the minority spin, which add in squares. In these sums the two spins have 0.14 and 0.69 states per eV and atom, with root-mean-square velocities of 8.61 and 2.00 × 10⁵ m/s. With one relaxation time, the current's spin polarisation is 59%, in favour of the majority spin."]}, "run_times": {"this_property": ["r²SCAN single point with band energies, 36 runs (12 atoms, 700 k-points, spin-polarised): from 49 s (bands at 321 k-points) to 1.8 min (bands at 298 k-points) on 16 vCPUs (AMD EPYC), summing to 42 min.", "BoltzTraP2, band interpolation and Boltzmann transport, 3 runs (12 atoms): from 24 s (21 bands, 298 irreducible k-points) to 57 s (22 bands, 2,342 irreducible k-points) on 4 vCPUs (AMD EPYC), summing to 1.9 min.", "BoltzTraP2, band interpolation and Boltzmann transport (12 atoms, 22 bands, 6,752 irreducible k-points): 2.4 min on 32 vCPUs (AMD EPYC).", "Together these used 13 vCPU-hours."]}}